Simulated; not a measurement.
{"formula": "Rb2Pb(SeO4)2", "space_group": "R-3m", "property": "Seebeck coefficient against doping and temperature", "of": {"carriers": "holes"}, "method": {"name": "Boltzmann equation at a constant relaxation time, on r²SCAN's bands with spin–orbit coupling", "program": "The DFT code and BoltzTraP2 26.3.1", "known_error": "In our only tests with gaps over 1 eV in r²SCAN, on three oxides and TiCoSb, whose gaps reach 2.2 eV, it fell short of all 14 measured coefficients, typically by a third."}, "notes": ["BoltzTraP2 interpolated the bands from 115 k-points that symmetry leaves distinct, and misses further points near the edges by about 1 meV.", "Each mass is that of one parabolic band with as many holes and the same conductivity or Seebeck coefficient.", "The values without an axis are for grains of all orientations side by side.", "While one sign of carrier conducts, the coefficient depends on how the relaxation time changes with energy, and not on its length. The second set of values has scattering in proportion to the density of states, which in doped crystals missed measurements by more, nearly always falling short, and sometimes had the wrong sign.", "The highest power factor is sought among the dopings of 10¹⁷ to 10²¹ per cm³ that give the coefficient the carriers' own sign, and leave the Fermi level within 0.5 eV of the gap.", "Doping only moves the Fermi level in the static crystal's bands, which is crude at 10²¹ per cm³. Phonon drag and polarons are left out, and whether the crystal can be so doped or so heated isn't calculated.", "The remaining notes are on the crystal's structure and ground state.", "The gap in r²SCAN is typically 20 to 30% too narrow, by our tests.", "With spin–orbit coupling a gap in r²SCAN is usually too narrow, so it needn't be nearer the real one than the gap without."], "values": {"net_doping_per_cm3": [1e+18, 1e+19, 1e+20, 1e+21], "seebeck_coefficient_microvolt_per_K": {"300 K": [722, 524, 326, 131], "600 K": [771, 572, 374, 172], "900 K": [789, 591, 392, 189]}, "seebeck_coefficient_with_scattering_by_density_of_states_microvolt_per_K": {"300 K": [712, 514, 316, 129], "600 K": [787, 589, 391, 197], "900 K": [814, 616, 417, 217]}, "seebeck_coefficient_by_axis_microvolt_per_K": {"a": {"300 K": [722, 523, 325, 130], "600 K": [770, 572, 374, 173], "900 K": [790, 591, 392, 190]}, "c": {"300 K": [738, 540, 342, 142], "600 K": [773, 575, 376, 170], "900 K": [787, 589, 390, 185]}}, "conductivity_over_relaxation_time_1e18_per_ohm_m_s": {"300 K": [0.0093, 0.093, 0.93, 8.8], "600 K": [0.0082, 0.082, 0.82, 7.8], "900 K": [0.0073, 0.073, 0.73, 6.9]}, "conductivity_over_relaxation_time_by_axis_1e18_per_ohm_m_s": {"a": {"300 K": [0.013, 0.13, 1.3, 12], "600 K": [0.012, 0.12, 1.2, 11], "900 K": [0.01, 0.1, 1.0, 9.8]}, "c": {"300 K": [0.0014, 0.014, 0.14, 1.4], "600 K": [0.0013, 0.013, 0.13, 1.3], "900 K": [0.0012, 0.012, 0.12, 1.1]}}, "fermi_level_below_the_valence_band_top_eV": {"300 K": [-0.17, -0.11, -0.04, 0.03], "600 K": [-0.37, -0.25, -0.13, 0.01], "900 K": [-0.59, -0.41, -0.23, -0.03]}, "conductivity_mass_in_electron_masses": {"300 K": [3.0, 3.0, 3.0, 3.2], "600 K": [3.4, 3.4, 3.4, 3.6], "900 K": [3.9, 3.9, 3.9, 4.1]}, "seebeck_mass_in_electron_masses": {"300 K": [5.9, 5.9, 5.8, 5.0], "600 K": [4.3, 4.3, 4.2, 3.8], "900 K": [3.3, 3.3, 3.3, 2.9]}, "highest_power_factor_over_relaxation_time_1e10_W_per_m_K2_s": {"300 K": 16, "600 K": 23, "900 K": 25}, "doping_at_that_power_factor_per_cm3": {"300 K": 6e+20, "600 K": 9e+20, "900 K": 1e+21}, "seebeck_coefficient_at_that_power_factor_microvolt_per_K": {"300 K": 175, "600 K": 186, "900 K": 193}, "gap_of_these_bands_eV": 3.92}, "structure": {"cell": {"a": 5.783, "c": 21.987}, "sites": [["Rb", "6c", 0, 0, 0.1988], ["Pb", "3a", 0, 0, 0], ["Se", "6c", 0, 0, 0.3975], ["O", "6c", 0, 0, 0.3232], ["O", "18h", 0.1556, 0.8444, 0.5771]], "relaxed_in": "r²SCAN", "starting_structure": "a calculated one from the Materials Cloud three-dimensional crystals database, as copied in the data set Massive Atomic Diversity"}, "ground_state": {"method": "r²SCAN", "program": "dft", "energy_above_hull_meV_per_atom": 0, "magnetic_order": "none"}, "notes_on_the_results": {"notes": ["The bands have a gap of 3.92 eV, against a gap of 4.29 eV without spin–orbit coupling.", "Within 0.3 eV of their top, the valence bands have maxima at a point near k = (0.31, 0.36, 0.69) (2 valleys). Here k is in the reciprocal axes of the conventional cell. Valleys with a barrier of under 15 meV between them count as one."]}, "run_times": {"this_property": ["r²SCAN+SOC single point with band energies, 2 runs (13 atoms, 50 k-points): 11 s (bands at 28 k-points) and 38 s (bands at 124 k-points) on 16 vCPUs (Intel Xeon).", "r²SCAN+SOC single point with band energies (13 atoms, 50 k-points, bands at 3 k-points): 20 s on 4 vCPUs (Intel Xeon).", "BoltzTraP2, band interpolation and Boltzmann transport (13 atoms, 10 bands, 115 irreducible k-points): 5 s on 4 vCPUs (AMD EPYC).", "BoltzTraP2, band interpolation and search for valleys (13 atoms, 10 bands, 115 irreducible k-points): 2 s on 4 vCPUs (Intel Xeon).", "Together these used 15 vCPU-minutes."]}}